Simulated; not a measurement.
{"formula": "CsOH·3H2O", "space_group": "P2_1/c", "property": "Bader charges", "method": {"name": "r²SCAN+rVV10, with Bader's analysis of the density", "program": "our DFT code", "known_error": "In our tests on over 100 crystals, our DFT code's and VASP's mean charges of an element differed by 0.01 e in the median, and by about 0.3 e at most, in perchlorates, where our DFT code's match a calculation with all the electrons."}, "notes": ["A Bader charge is not an oxidation state: in a salt it's usually smaller, and in an alloy it also counts how the atoms share the space.", "Our own script averages the atoms' charges, and gives any maximum of the density on a bond between two like atoms of a non-metal or metalloid to those atoms.", "The remaining notes are on the crystal's structure and ground state.", "The gap in r²SCAN+rVV10 is typically 20 to 30% too narrow, by our tests."], "structure": {"cell": {"a": 8.597, "b": 5.923, "c": 12.125, "beta": 127.78}, "sites": [["Cs", "4e", 0.1822, 0.1578, 0.2428], ["O", "4e", 0.002, 0.7067, 0.0973], ["O", "4e", 0.2696, 0.6281, 0.4361], ["O", "4e", 0.3042, 0.5345, 0.111], ["O", "4e", 0.4957, 0.1831, 0.1369], ["H", "4e", 0.1129, 0.1207, 0.4807], ["H", "4e", 0.1152, 0.6448, 0.1048], ["H", "4e", 0.3013, 0.6491, 0.0518], ["H", "4e", 0.3419, 0.5129, 0.5102], ["H", "4e", 0.3532, 0.6577, 0.4073], ["H", "4e", 0.4294, 0.6295, 0.263], ["H", "4e", 0.4235, 0.1724, 0.6268]], "relaxed_in": "r²SCAN+rVV10", "starting_structure": "a measured one from the Crystallography Open Database"}, "values": {"mean_charges_e": {"Cs": 0.91, "O": -1.32, "H": 0.62}, "mean_basin_volumes_Å3": {"Cs": 36.9, "O": 18.3, "H": 1.6}}, "ground_state": {"method": "r²SCAN+rVV10", "program": "our DFT code", "energy_above_hull_meV_per_atom": 0, "magnetic_order": "none"}, "notes_on_the_results": {"notes": ["The remaining notes are on the crystal's structure and ground state.", "Its volume ends 6% smaller than in the measured structure from which it began. The calculation leaves out thermal and zero-point expansion."]}, "run_times": {"this_property": ["Our DFT code, r²SCAN+rVV10 single point with Bader charges (48 atoms, 80 k-points): 15 s on 16 vCPUs (AMD EPYC)."]}}